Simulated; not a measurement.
{"formula": "SrIrAs2", "space_group": "Cmcm", "property": "optical response and colour of a metal", "method": {"name": "r²SCAN", "program": "dft", "known_error": "In our tests on 21 metals, its reflectance near 633 nm missed the measured one by 4 percentage points in the median, but by 19 to 28 in copper, TiN and AuAl₂, and in an earlier test by 38 in VN."}, "notes": ["The spectrum is that of independent particles, without local fields or spin–orbit coupling. The free electrons' damping isn't calculated, but taken as 0.1 eV. The transitions between bands are smeared by 0.1 eV, and their lifetimes, which would smooth peaks and dips, are left out.", "A reflectance is a flat surface's at normal incidence, and the colour is that of its mirror reflection in daylight. They and ε are means over polarisations. The film is free-standing and has that mean ε, and the sunlight is AM1.5G. The sphere is far smaller than the wavelength, and a value for a range is a mean over photon energy.", "The lowest plasmon is taken as the first energy at which ε₁ rises through zero with an ε₂ under 2, or under 5 if that zero is sharp. The strongest peak of energy loss can lie far higher. Over 8 eV ε₁ often grazes zero, so the plasmon can be many eV wide, and another zero could have counted. Its energy hasn't been tested against measurement."], "structure": {"cell": {"a": 4.457, "b": 16.787, "c": 4.58}, "sites": [["Sr", "4c", 0, 0.1057, 0.25], ["Ir", "4c", 0, 0.313, 0.25], ["As", "4c", 0, 0.4578, 0.25], ["As", "4c", 0, 0.7467, 0.25]], "relaxed_in": "r²SCAN", "starting_structure": "a calculated one from the Alexandria database"}, "values": {"unscreened_plasma_energy_of_free_electrons_eV": 4.13, "least_unscreened_plasma_energy_over_polarisations_eV": 2.56, "polarisation_of_plasmon_and_onset": "along a", "lowest_plasmon_eV": 16.52, "interband_onset_eV": null, "reflectance_percent": {"450 nm": 40, "550 nm": 38, "633 nm": 44, "650 nm": 45}, "permittivity_at_633_nm": {"ε1": 0.45, "ε2": 11}, "interband_ε2": {"0.5 eV": 56, "0.75 eV": 30, "1 eV": 20, "1.25 eV": 15, "1.5 eV": 13, "2 eV": 11, "3 eV": 9.7, "5 eV": 7.2}, "colour_CIELAB": {"L*": 69, "a*": 3, "b*": -1, "C*": 3}, "sunlight_absorbed_by_an_opaque_piece_percent": 46, "daylight_through_a_10_nm_film_percent": 38, "width_of_hyperbolic_range_eV": 0.0, "absorption_of_a_small_sphere_in_water_um2_per_um3": {"400 to 700 nm": 21, "700 to 1350 nm": 9.1}, "mean_interband_ε2_from_800_to_2500_nm": 23}, "ground_state": {"method": "r²SCAN", "program": "dft", "energy_above_hull_meV_per_atom": 52, "magnetic_order": "none"}, "notes_on_the_results": {"notes": ["The free electrons' plasma energy is 4.13 eV (4.9 along a, 2.6 along b and 4.5 along c). The plasmon is given for light polarised along a, where the crystal conducts best. That polarisation's ε₁ first rises through zero at 2.01 eV, but with an ε₂ of 4.7 that is too damped to count as a plasmon. With such a loss a zero counts only if its width is under a fifth of its energy, and this one's width is 0.73 eV. The lowest zero that is sharp, or has little loss, is the plasmon at 16.52 eV.", "Up to 8 eV, the mean ε₂ of the transitions between bands has a local peak of 8.7 at 6.2 eV. For light polarised along a, the ε₂ of the transitions between bands is already over 1 at 0.3 eV, the lowest energy that is looked at, so no onset is given. A clear window, in which it stays under 1 just above the plasmon, is looked for only where the plasmon lies under 5 eV.", "At 633 nm, by axis, ε is −0.72 + 4.9i along a, 4.5 + 18i along b and −2.4 + 10i along c. Depending on the polarisation, it reflects 34% along a, 49% along b and 48% along c, a contrast of 14 points by the unrounded values.", "Between 0.5 and 5 eV, a small sphere of it in water absorbs with its most prominent peak at 3.56 eV, where its cross-section for each volume is 39 μm² per μm³ and ε is −1.4 + 6.4i for the polarisation that absorbs most. By 5 eV that cross-section has risen further, to 49. The sphere's plasmon needs ε₁ near −3.5 and a small ε₂.", "From 0.65 eV to 2.21 eV, ε₁ is negative for one polarisation and positive for another, and that is the widest of several such stretches. But to count as hyperbolic it has to be larger in size than ε₂ in both, and no such range is 0.05 eV wide. Within that stretch it comes nearest at 1.48 eV, where ε is −6.5 + 6.3i along a, 7.4 + 19i along b and −11 + 14i along c."]}, "run_times": {"this_property": ["r²SCAN single point with independent-particle optics (8 atoms, 384 k-points, 192-point k-mesh for the optics, 128 bands, k·p interpolation between the k-points): 80 s on 4 vCPUs (AMD EPYC)."]}}